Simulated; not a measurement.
{"formula": "CuMoF6", "space_group": "I4/mmm", "property": "magnetic ground state among collinear orders", "method": {"name": "r²SCAN+U (U = 2.7 eV on Mo)", "program": "dft", "known_error": "On oxides and halides with a U in our tests, it told rightly whether a magnet has a net moment or is an antiferromagnet in 158 of 184, missed measured ordered moments by 0.3 μB on average, and gave an order to 10 of 11 that really have none. Its competing phases and elements may have used any of our builds. Put on one zero, their energies agreed within 0.13 meV per atom in nine of ten, but about one magnetic run in fifty ended in another state."}, "notes": ["The moments are spins alone, and a site's is that within a sphere whose radius is about 0.4 of its atom's shortest bond. That holds only a third to three quarters of a 4d or 5d ion's spin.", "A label such as F1 counts that element's sites, in the structure's order.", "The gap in r²SCAN+U may be too narrow, but a U on Mo or W can also open a gap in a crystal that is really a metal.", "With a U, an order of the d orbitals can distort a crystal far more than it really does."], "caution": "Some of these results are doubtful; see the notes after them.", "values": {"magnetic_order": "ferromagnetic", "kind_of_order_is_decided_in_this_method": true, "net_moment_μB_per_formula_unit": 3.0, "magnetisation_T": 0.28, "site_moments_μB": {"Cu": 0.81, "Mo": 1.11, "F1": 0.08, "F2": 0.03}, "list_of_orders": [{"order": "parallel spins", "energy_meV_per_magnetic_atom": 0}, {"order": "spins opposed in none of the Cu–Mo pairs at 3.89 Å, half at 4.01 Å and half of the Cu–Cu pairs at 5.59 Å", "energy_meV_per_magnetic_atom": 1.1}, {"order": "spins opposed in none of the Cu–Mo pairs at 3.89 Å, all at 4.01 Å and all of the Cu–Cu pairs at 5.59 Å", "energy_meV_per_magnetic_atom": 2.5}, {"order": "Cu opposed to Mo (spins opposed in all of the Cu–Mo pairs at 3.89 Å, all at 4.01 Å and none of the Cu–Cu pairs at 5.59 Å)", "energy_meV_per_magnetic_atom": 12.9}]}, "structure": {"cell": {"a": 5.673, "c": 7.774}, "sites": [["Cu", "2a", 0, 0, 0], ["Mo", "2b", 0, 0, 0.5], ["F", "4e", 0, 0, 0.2394], ["F", "8h", 0.2589, 0.2589, 0]], "relaxed_in": "r²SCAN+U (U = 2.7 eV on Mo)", "starting_structure": "a calculated one from the Open Quantum Materials Database"}, "ground_state": {"method": "r²SCAN+U", "program": "dft", "energy_above_hull_meV_per_atom": 38}, "notes_on_the_results": {"notes": ["By their coarse meshes of k-points, the list's energies can be several meV off.", "The crystal's relaxation began in space group Fm-3m with 8 atoms in the primitive cell, and didn't keep that symmetry.", "The crystal lies 38 meV per atom above another structure of this formula, one from the Materials Project in space group P-1.", "The pairs that F bridges at over 140° are Cu–F–Mo at 3.89 Å (180°) and 4.01 Å (180°).", "This is the lowest state found from 11 collinear starts. The list's distances and energies, per Cu or Mo atom, are from rougher runs with fewer k-points, on the structure relaxed from parallel spins. With the full k-points, and relaxed only where that promised a gain, the best other state lies 1.1 meV per Cu or Mo atom higher. The list leaves out further states, from +3.5 up.", "The electrons with a U may settle in several states, and this is the lowest that a search found in this cell. The orbitals with a U have less symmetry than the starting structure, and the atoms were free to follow. A run that starts from free atoms' orbitals, with high parallel spins, ends instead in a metal. That lies 54 meV per atom above the lowest state that a search of the orbitals finds, with both on a starting guess that a learned potential had relaxed and DFT hadn't."]}}